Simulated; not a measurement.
{"formula": "TlBa3US6", "space_group": "R-3c", "property": "lattice thermal conductivity", "of": {"temperature_K": 600}, "method": {"name": "the phonons' Boltzmann equation with three-phonon, four-phonon and isotope scattering but none by spins, and wave-like tunnelling between branches, on forces from r²SCAN+rVV10", "program": "The DFT code, phono3py 4.13 and FourPhonon 1.3, with our own scripts for the force constants", "known_error": "In our test of r²SCAN near 300 K on 7 crystals with such strongly damped phonons, it was typically a factor of 1.4 from the measured value, and mostly too low. None of those was a metal or a magnet, or held hydrogen."}, "notes": ["The crystal is taken as perfectly ordered, and any mixing of its elements on one kind of site, as in a solid solution, would usually lower the conductivity, and greatly if their masses differ widely.", "The conductivity is a mean over directions, for the perfect lattice as it is at 0 K, whether or not that survives to this temperature.", "The force constants were fitted to the forces in 64 randomly displaced supercells, with Born charges found by perturbation theory with PBEsol+U, on the crystal as relaxed in that, with a U of 4 eV on uranium.", "The forces are those of the antiferromagnetic state that was calculated, at 0 K. Heat that the spins carry is left out, and so is their scattering of phonons. That scattering would lower the lattice's part, above all where the spins are disordered. In our test at 300 K, MnF₂, MnO and MnTe, and NiO and Fe₂O₃ with a U, came out at 0.7 to 1.4 times their measured conductivities, but Cr₂O₃ at 3.4 times.", "The strongest bonds set the cubic forces' share, which says little of a loosely held atom.", "The carriers' medians are weighted by the heat that each mode carries, and that of the free path needn't be the product of the other two. These medians follow whichever modes still carry the heat, so more scattering can raise them.", "Branches are counted from the lowest at each wavevector.", "The phonons' mesh has 375 wavevectors, and a listed mode's share of the heat is that of all its equivalent wavevectors together. The modes nearest Γ also stand for the longer waves that the mesh misses, so their shares, and those of the lowest frequencies, depend on the mesh.", "Tunnelling between branches is in the conductivity, and is left out of the shares of the heat and of the medians.", "The heat capacity and the diffusivity too are the vibrations' alone.", "Wavevectors q are in the reciprocal axes of the conventional cell.", "The vibrations are calculated without spin–orbit coupling, which can shift them with such heavy atoms.", "The remaining notes are on the crystal's structure and ground state.", "A partly filled 5f shell has several states in r²SCAN, and a calculation can end in one that is up to 0.1 eV per atom above the lowest, with another gap and another ranking of the magnetic orders.", "The ground state's moments on uranium are the spins alone, without the orbital moments that spin–orbit coupling brings. The real moments on uranium, and their order, may be quite different, or they may vanish.", "r²SCAN puts the filled 5f levels of uranium too high and the empty ones too low, so the real gap may be much wider than r²SCAN's.", "With spin–orbit coupling a gap in r²SCAN+rVV10 is usually too narrow, so it needn't be nearer the real one than the gap without.", "r²SCAN+rVV10 can choose the wrong magnetic order, or give one to a crystal that really has none."], "caution": "Some of these results are doubtful; see the notes after them.", "structure": {"cell": {"a": 12.04, "c": 15.295}, "sites": [["Tl", "6a", 0, 0, 0.25], ["Ba", "18e", 0.3656, 0, 0.25], ["U", "6b", 0, 0, 0], ["S", "36f", 0.0265, 0.191, 0.4021]], "relaxed_in": "r²SCAN+rVV10", "starting_structure": "a guess, made by putting other elements into another crystal's structure, and relaxing or resizing it with learned potentials"}, "values": {"conductivity_W_per_m_K": 0.62, "conductivity_by_axis_W_per_m_K": {"a": 0.6, "b": 0.6, "c": 0.65}, "isotopically_pure_conductivity_W_per_m_K": 0.62, "conductivity_in_100_nm_grains_W_per_m_K": 0.55, "conductivity_by_axis_within_one_100_nm_grain_W_per_m_K": {"a": 0.54, "b": 0.54, "c": 0.58}, "frequency_below_which_heat_is_carried_in_100_nm_grains_cm-1": {"50%": 33, "90%": 160}, "percent_of_heat_by_the_lowest_three_branches_in_100_nm_grains": 51, "lattice_thermal_diffusivity_mm2_per_s": 0.44, "isochoric_heat_capacity_MJ_per_m3_K": 1.41, "heat_carriers": {"median_free_path_nm": 9.4, "median_speed_km_per_s": 1.7, "median_lifetime_ps": 5.8, "percent_of_heat_capacity_that_carries_half_the_heat": 0.69}, "frequency_below_which_heat_is_carried_cm-1": {"50%": 28, "90%": 117}, "percent_of_heat_by_frequency_cm-1": {"0 to 50": 67, "50 to 100": 21, "100 to 150": 3, "150 to 200": 2, "200 to 250": 0, "250 to 300": 6}, "percent_of_heat_by_branch": {"1": 21, "2": 19, "3": 18, "4": 1, "5": 5, "6": 1, "7 to 66": 35}, "modes_that_carry_the_most_heat": [{"branch": 3, "at": "q = (1/5, 0, 0)", "equivalent_wavevectors": 6, "frequency_cm-1": 22, "speed_km_per_s": 3.2, "lifetime_ps": 14, "percent_of_heat": 7.0}, {"branch": 1, "at": "q = (1/5, 0, 0)", "equivalent_wavevectors": 6, "frequency_cm-1": 12, "speed_km_per_s": 1.8, "lifetime_ps": 28, "percent_of_heat": 4.8}, {"branch": 3, "at": "q = (1/5, 0, 1/5)", "equivalent_wavevectors": 6, "frequency_cm-1": 28, "speed_km_per_s": 3.2, "lifetime_ps": 9.1, "percent_of_heat": 3.8}, {"branch": 2, "at": "q = (1/5, 0, 0)", "equivalent_wavevectors": 6, "frequency_cm-1": 14, "speed_km_per_s": 2.1, "lifetime_ps": 17, "percent_of_heat": 3.7}, {"branch": 3, "at": "q = (0, 0, 1/5)", "equivalent_wavevectors": 2, "frequency_cm-1": 17, "speed_km_per_s": 3.8, "lifetime_ps": 18, "percent_of_heat": 2.8}, {"branch": 1, "at": "q = (0, 1/5, 1/5)", "equivalent_wavevectors": 6, "frequency_cm-1": 15, "speed_km_per_s": 1.8, "lifetime_ps": 20, "percent_of_heat": 2.7}, {"branch": 3, "at": "q = (0, 1/5, 1/5)", "equivalent_wavevectors": 6, "frequency_cm-1": 28, "speed_km_per_s": 2.9, "lifetime_ps": 6.8, "percent_of_heat": 2.3}, {"branch": 1, "at": "q = (1/5, 0, 1/5)", "equivalent_wavevectors": 6, "frequency_cm-1": 15, "speed_km_per_s": 1.9, "lifetime_ps": 16, "percent_of_heat": 2.2}], "heat_capacity_weighted_anharmonic_linewidth_percent_of_frequency": 6.8, "cubic_forces_at_classical_thermal_displacements_percent_of_harmonic": 26, "four_phonon_percent_of_heat_carrying_phonons_scattering": 12, "tunnelling_percent_of_conductivity": 33}, "ground_state": {"method": "r²SCAN+rVV10", "program": "dft", "energy_above_hull_meV_per_atom": 0, "magnetic_order": "antiferromagnetic"}, "notes_on_the_results": {"notes": ["The conductivity would be 10% higher without four-phonon scattering, and unchanged in the relaxation-time approximation.", "Our own correction for the longest sound waves, which phono3py's mesh samples poorly, gives 10% of the conductivity.", "The grains' walls are taken to scatter every phonon. The conductivity in grains includes 0.20 W/(m K) of tunnelling, which was calculated again with the walls' scattering added to the modes' widths. The values by axis within one grain include tunnelling.", "Tunnelling isn't calculated again for the mean values without four-phonon scattering and with one isotope of each element, but is held at 0.20 W/(m K).", "By the fitted force constants, the lowest optical mode at Γ is 31 cm⁻¹, moving the atoms mostly perpendicular to c, with 87% of its kinetic energy on Tl; and the lowest mode of the waves that double the cell, at q = (0, 1/2, 1), is 31 cm⁻¹, moving the atoms mostly perpendicular to c, with 82% of its kinetic energy on Tl and 10% on Ba. Under 40 cm⁻¹ the fit can be off by tens of cm⁻¹, and can hide a weak instability. A mode can be low because its atoms are heavy, so these shares needn't show which atom is held most loosely.", "At 600 K its phonons are strongly damped. Heat then also shifts their frequencies, which is left out, and can change the value by a third or more.", "A separate calculation of its harmonic spectrum, by frozen waves, found no imaginary mode at its own wavevectors.", "The remaining notes are on the crystal's structure and ground state.", "The spins lie 7.4 Å or more apart and hardly couple, so they would be paramagnetic at all but the lowest temperatures."]}, "run_times": {"this_property": ["Drawing of randomly displaced supercells: 2 s on 4 vCPUs (AMD EPYC).", "r²SCAN+rVV10 single point, 68 runs (spin-polarised): from 38 s (66 atoms, 4 k-points) to 4.3 min (110 atoms, 4 k-points) on 16 vCPUs (Intel Xeon), summing to 1.8 h.", "PBEsol+U single point, 4 runs (22 atoms, 3×3×3 k-mesh, spin-polarised): from 51 s (light settings) to 81 s on 4 vCPUs (Intel Xeon), summing to 4.4 min.", "PBEsol+U single point (22 atoms, 81 k-points, spin-polarised): 82 s on 16 vCPUs (Intel Xeon).", "PBEsol+U search for the lowest filling of the orbitals, 2 runs (22 atoms, 4 k-points, spin-polarised, light settings): 29 to 31 s each on 4 vCPUs (Intel Xeon).", "PBEsol+U relaxation (22 atoms, 3×3×3 k-mesh, spin-polarised, 6 steps): 85 s on 16 vCPUs (Intel Xeon).", "PBEsol+U single point with band energies, 5 runs (22 atoms, 81 k-points, spin-polarised): from 36 s (bands at 19 k-points) to 69 s (bands at 36 k-points) on 16 vCPUs (Intel Xeon), summing to 4.0 min.", "PBEsol+U DFPT permittivity and Born charges with their ground state (22 atoms, 50 k-points, 144-point k-mesh for the field's response in a reduced basis, spin-polarised): 14 min on 16 vCPUs (Intel Xeon).", "phono3py and FourPhonon, phonon Boltzmann transport with three-phonon scattering and randomly sampled four-phonon processes, after a fit of force constants to given forces (22 atoms, 375 three-phonon q-points): 5.4 min on 16 vCPUs (AMD EPYC).", "Together these used 36 vCPU-hours."]}}